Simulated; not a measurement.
{"material": "amorphous Si₀.₆La₀.₄O₁.₈ on monolayer MoS₂", "family": "amorphous insulators on monolayer channels", "design": {"channel": "MoS2", "host": "Si", "guest": "La", "share": 0.4, "nitrogen": 0}, "what": "one cell of amorphous Si₀.₆La₀.₄O₁.₈", "formula": "La16O72Si24", "method": "Quenched from the melt with the learned potential PET-MAD, which also gave the vibrations, and relaxed with its cell in r²SCAN (our DFT code). The gap with vibrations is from one snapshot, so its difference from the gap at rest is noisy. A gap is at Γ. It passes over one filled level for every 20 anions, and up to as many empty ones that are spread over fewer than ten atoms. The optical permittivity is from r²SCAN in VASP.", "check_against_measurements": {"summary": "This method failed its check, against 20 barriers for holes by photoemission on MoS₂ and WS₂ of one or more layers. A change of insulator was 1.31 eV off (root mean square), where 0.5 was allowed and predicting no change gives 1.28. The values were 1.0 eV off, and the worst, one each of TiO₂ and ZnO, 2.5 eV. Three changes of channel on silica were 0.95 eV off, against 0.57. Six conduction edges by internal photoemission were from 0.4 eV too low to 1.4 eV too high. These figures are from before hydrogen was tethered to the anions in the melt. The channel's gap, which the barrier for electrons subtracts, is unchecked, as are the density, the permittivity and the bonds.", "properties": {}}, "caveats": ["By our own rule, a cell is partly crystallised if its cations' strongest Bragg peak is over half a perfect crystal's. Glassy ones have 0.15 to 0.4 of it, and some lie between.", "The hybrid's gaps of these glasses can miss those of real films by about 2 eV either way. Silica's is 9.9 eV against a measured 8.9 (Afanas'ev and Stesmans, 2000)."], "quench_ps": 14.1, "partly_crystallised": false, "density_g_cm3": 4.022, "optical_permittivity_zz": 2.896, "gap_ev": {"r2scan": 4.66, "hse06": 5.928, "dielectric_dependent_pbe0": 7.573, "dielectric_dependent_pbe0_with_vibrations": 7.273}, "cations": {"La": {"anions_around": 7.0, "median_bond_angstrom": 2.494}, "Si": {"anions_around": 4.0, "median_bond_angstrom": 1.629}}, "largest_force_left_ev_angstrom": 0.05, "structure_from_learned_potential": {"lattice_angstrom": [[11.818, 0.0, 0.0], [0.0, 11.818, 0.0], [0.0, 0.0, 11.818]], "sites_fractional": [["O", 0.5864, 0.3365, 0.0892], ["O", 0.1706, 0.315, 0.7947], ["O", 0.729, 0.9342, 0.8249], ["O", 0.4862, 0.2093, 0.6168], ["Si", 0.2559, 0.9394, 0.7954], ["Si", 0.5712, 0.9863, 0.3311], ["La", 0.7304, 0.6708, 0.0045], ["Si", 0.3834, 0.543, 0.4418], ["O", 0.3546, 0.4553, 0.9184], ["O", 0.7252, 0.8387, 0.1433], ["O", 0.1162, 0.0864, 0.2686], ["Si", 0.2533, 0.0668, 0.2643], ["O", 0.5851, 0.124, 0.3297], ["O", 0.919, 0.0472, 0.7691], ["O", 0.8207, 0.1751, 0.316], ["Si", 0.9962, 0.5205, 0.6751], ["La", 0.6724, 0.5138, 0.363], ["O", 0.4395, 0.6692, 0.4332], ["O", 0.9255, 0.6138, 0.3177], ["La", 0.264, 0.092, 0.5549], ["O", 0.3396, 0.6414, 0.0494], ["La", 0.1932, 0.4888, 0.1651], ["O", 0.277, 0.9307, 0.2723], ["Si", 0.6532, 0.3758, 0.7929], ["O", 0.3412, 0.207, 0.9565], ["O", 0.7825, 0.2658, 0.0074], ["Si", 0.9675, 0.4836, 0.3546], ["O", 0.0334, 0.3925, 0.631], ["O", 0.5144, 0.4825, 0.2319], ["O", 0.4922, 0.9345, 0.4261], ["O", 0.2695, 0.0759, 0.7727], ["O", 0.7054, 0.9466, 0.3353], ["O", 0.5099, 0.9883, 0.7884], ["La", 0.4434, 0.3067, 0.3169], ["O", 0.1798, 0.7243, 0.4575], ["O", 0.2892, 0.8795, 0.6743], ["O", 0.9029, 0.826, 0.7401], ["O", 0.0935, 0.6095, 0.6261], ["O", 0.0768, 0.1799, 0.6437], ["Si", 0.6993, 0.2032, 0.3645], ["Si", 0.8673, 0.9311, 0.8201], ["Si", 0.6184, 0.2004, 0.6172], ["O", 0.1206, 0.9164, 0.8159], ["Si", 0.9953, 0.5414, 0.9435], ["O", 0.9876, 0.0967, 0.0289], ["O", 0.5418, 0.5443, 0.0094], ["O", 0.2839, 0.543, 0.5394], ["O", 0.9396, 0.7639, 0.4986], ["Si", 0.5872, 0.4716, 0.1194], ["O", 0.5288, 0.9453, 0.2035], ["Si", 0.5559, 0.6082, 0.7672], ["La", 0.3648, 0.7287, 0.2564], ["Si", 0.4121, 0.571, 0.9574], ["O", 0.1785, 0.7105, 0.1953], ["O", 0.9414, 0.4209, 0.9909], ["O", 0.8583, 0.4266, 0.4089], ["O", 0.0149, 0.5253, 0.8096], ["Si", 0.5843, 0.8351, 0.1379], ["La", 0.8822, 0.1966, 0.6455], ["O", 0.8973, 0.9066, 0.9536], ["Si", 0.1615, 0.5973, 0.5035], ["Si", 0.7941, 0.9064, 0.2408], ["O", 0.556, 0.4667, 0.7647], ["La", 0.0801, 0.8313, 0.6283], ["O", 0.0557, 0.8911, 0.1078], ["O", 0.1446, 0.2576, 0.0618], ["O", 0.1289, 0.9655, 0.4992], ["Si", 0.1369, 0.3046, 0.662], ["O", 0.9177, 0.2689, 0.8245], ["O", 0.3124, 0.5282, 0.3229], ["O", 0.3267, 0.332, 0.1575], ["Si", 0.6321, 0.973, 0.735], ["La", 0.4551, 0.8101, 0.5759], ["O", 0.5548, 0.84, 0.0077], ["O", 0.0832, 0.5134, 0.4283], ["La", 0.0973, 0.8616, 0.3188], ["O", 0.6743, 0.6522, 0.819], ["O", 0.3052, 0.1096, 0.1411], ["O", 0.6874, 0.3107, 0.6765], ["Si", 0.644, 0.2444, 0.0061], ["La", 0.9779, 0.2124, 0.1968], ["Si", 0.8709, 0.7165, 0.3922], ["La", 0.7666, 0.7182, 0.6402], ["La", 0.3701, 0.3123, 0.7888], ["La", 0.4557, 0.0147, 0.9755], ["O", 0.871, 0.9956, 0.1717], ["O", 0.1151, 0.5654, 0.002], ["O", 0.7438, 0.6896, 0.4318], ["O", 0.6789, 0.0978, 0.6895], ["La", 0.1663, 0.762, 0.005], ["O", 0.552, 0.7209, 0.2003], ["O", 0.9138, 0.6464, 0.9694], ["Si", 0.9554, 0.9692, 0.0613], ["O", 0.6089, 0.1204, 0.034], ["O", 0.8831, 0.8212, 0.2993], ["O", 0.0207, 0.4116, 0.2485], ["O", 0.6456, 0.3233, 0.3337], ["La", 0.0941, 0.1447, 0.8704], ["O", 0.7118, 0.5233, 0.1432], ["O", 0.3155, 0.1407, 0.363], ["O", 0.2552, 0.2957, 0.5961], ["O", 0.3098, 0.8905, 0.9121], ["Si", 0.8559, 0.3429, 0.919], ["O", 0.4782, 0.4467, 0.4568], ["O", 0.5555, 0.6526, 0.6396], ["Si", 0.2784, 0.2327, 0.0758], ["O", 0.7003, 0.1908, 0.5045], ["O", 0.6332, 0.882, 0.6327], ["O", 0.4457, 0.6438, 0.8415], ["O", 0.8722, 0.5539, 0.6389], ["O", 0.7623, 0.4267, 0.8571], ["O", 0.5968, 0.2808, 0.8762]]}, "structure_after_r2scan": {"lattice_angstrom": [[12.026, 0.091, 0.44], [0.091, 11.783, -0.313], [0.44, -0.313, 11.82]], "sites_fractional": [["O", 0.5818, 0.3241, 0.0922], ["O", 0.1769, 0.3138, 0.8], ["O", 0.7278, 0.9342, 0.824], ["O", 0.5096, 0.2161, 0.6393], ["Si", 0.2602, 0.9446, 0.7893], ["Si", 0.5634, 0.0018, 0.3465], ["La", 0.7235, 0.6614, 0.0019], ["Si", 0.3607, 0.5557, 0.4359], ["O", 0.3515, 0.4435, 0.9398], ["O", 0.7203, 0.8319, 0.1572], ["O", 0.1138, 0.0974, 0.2708], ["Si", 0.2483, 0.0714, 0.2653], ["O", 0.5835, 0.1379, 0.3324], ["O", 0.9241, 0.0254, 0.7551], ["O", 0.816, 0.1941, 0.3009], ["Si", 0.0008, 0.5159, 0.6811], ["La", 0.6582, 0.5285, 0.35], ["O", 0.4141, 0.6832, 0.4441], ["O", 0.9454, 0.6413, 0.3065], ["La", 0.2676, 0.0772, 0.5431], ["O", 0.341, 0.6405, 0.0548], ["La", 0.216, 0.481, 0.1393], ["O", 0.2688, 0.938, 0.2897], ["Si", 0.6656, 0.3719, 0.7951], ["O", 0.3714, 0.1888, 0.9597], ["O", 0.7792, 0.2615, 0.0002], ["Si", 0.9675, 0.5051, 0.3328], ["O", 0.0626, 0.3962, 0.6307], ["O", 0.5032, 0.4808, 0.2285], ["O", 0.4823, 0.9673, 0.4517], ["O", 0.2767, 0.0809, 0.7708], ["O", 0.6936, 0.9572, 0.3468], ["O", 0.5189, 0.9677, 0.7708], ["La", 0.4421, 0.3084, 0.318], ["O", 0.157, 0.7291, 0.4506], ["O", 0.2928, 0.8834, 0.6621], ["O", 0.9014, 0.8051, 0.7528], ["O", 0.0723, 0.6222, 0.6253], ["O", 0.0882, 0.1797, 0.6486], ["Si", 0.6972, 0.2154, 0.3657], ["Si", 0.8635, 0.9226, 0.822], ["Si", 0.6385, 0.1963, 0.622], ["O", 0.1256, 0.9292, 0.8163], ["Si", 0.9947, 0.5389, 0.9499], ["O", 0.9811, 0.1043, 0.0344], ["O", 0.54, 0.5313, 0.0063], ["O", 0.2547, 0.5457, 0.5289], ["O", 0.9276, 0.7762, 0.5022], ["Si", 0.5804, 0.4623, 0.1146], ["O", 0.5241, 0.9463, 0.2244], ["Si", 0.5594, 0.5994, 0.7641], ["La", 0.3515, 0.7386, 0.2632], ["Si", 0.4145, 0.5604, 0.9611], ["O", 0.1783, 0.7393, 0.1901], ["O", 0.9422, 0.4145, 0.9876], ["O", 0.8484, 0.4558, 0.3676], ["O", 0.0212, 0.5273, 0.814], ["Si", 0.5818, 0.8304, 0.1594], ["La", 0.8982, 0.1737, 0.6424], ["O", 0.888, 0.9172, 0.9549], ["Si", 0.1383, 0.6037, 0.4964], ["Si", 0.7842, 0.9117, 0.2472], ["O", 0.5716, 0.4585, 0.7597], ["La", 0.072, 0.8407, 0.6309], ["O", 0.0445, 0.8983, 0.1005], ["O", 0.1619, 0.2443, 0.0492], ["O", 0.1131, 0.9735, 0.5046], ["Si", 0.1526, 0.3021, 0.6667], ["O", 0.9201, 0.2618, 0.8179], ["O", 0.3005, 0.548, 0.314], ["O", 0.326, 0.3143, 0.1626], ["Si", 0.6472, 0.9635, 0.7243], ["La", 0.4751, 0.8153, 0.5847], ["O", 0.5547, 0.8256, 0.0295], ["O", 0.0613, 0.5175, 0.4274], ["La", 0.0838, 0.873, 0.3185], ["O", 0.6685, 0.6508, 0.8187], ["O", 0.3044, 0.0917, 0.1359], ["O", 0.7153, 0.2991, 0.681], ["Si", 0.6449, 0.2351, 0.9984], ["La", 0.9839, 0.2293, 0.1997], ["Si", 0.8695, 0.7304, 0.3912], ["La", 0.7781, 0.6972, 0.6407], ["La", 0.3762, 0.2892, 0.7929], ["La", 0.4687, 0.9949, 0.9687], ["O", 0.8551, 0.9987, 0.1729], ["O", 0.1095, 0.5678, 0.006], ["O", 0.7469, 0.6895, 0.4299], ["O", 0.6925, 0.0872, 0.6817], ["La", 0.168, 0.7649, 0.0064], ["O", 0.5473, 0.7207, 0.2246], ["O", 0.9062, 0.6399, 0.9829], ["Si", 0.9455, 0.9769, 0.062], ["O", 0.613, 0.1086, 0.0153], ["O", 0.8742, 0.84, 0.3092], ["O", 0.0353, 0.4283, 0.2293], ["O", 0.6379, 0.3362, 0.3568], ["La", 0.091, 0.1454, 0.8685], ["O", 0.7009, 0.516, 0.1347], ["O", 0.3103, 0.15, 0.3581], ["O", 0.2727, 0.2791, 0.5993], ["O", 0.3133, 0.8915, 0.8978], ["Si", 0.8555, 0.3401, 0.9175], ["O", 0.4537, 0.46, 0.4486], ["O", 0.5617, 0.6456, 0.6392], ["Si", 0.2897, 0.2145, 0.0732], ["O", 0.7095, 0.1846, 0.499], ["O", 0.6625, 0.8688, 0.621], ["O", 0.4446, 0.6263, 0.8434], ["O", 0.8748, 0.5273, 0.6528], ["O", 0.7653, 0.4272, 0.8641], ["O", 0.6044, 0.2793, 0.875]]}, "run_times": ["r²SCAN and HSE06 on the channel in our DFT code, 2 runs (3 to 12 atoms): 8 to 30 s each on 16 vCPUs (AMD EPYC, Intel Xeon).", "melt, quench and vibrations of the glass with PET-MAD, 6 runs (112 atoms): 1,949 to 2,708 s each on 4 vCPUs (AMD EPYC).", "r²SCAN relaxation of the glass in our DFT code, 6 runs (112 atoms): 209 to 543 s each on 16 vCPUs (AMD EPYC).", "levels of the glass in our DFT code, once with HSE06 and twice with dielectric-dependent PBE0, 6 runs (112 atoms): 307 to 638 s each on 16 vCPUs (AMD EPYC).", "melt and quench of the film with PET-MAD, 16 runs (124 atoms): 899 to 2,274 s each on 4 vCPUs (AMD EPYC, Intel Xeon).", "relaxation of the sheet on the film with PET-MAD and D3, 16 runs (160 atoms): 466 to 1,308 s each on 4 vCPUs (AMD EPYC).", "r²SCAN+rVV10 relaxation of the stack in our DFT code, 16 runs (160 atoms): 60 to 204 s each on 16 vCPUs (AMD EPYC, Intel Xeon)."]}